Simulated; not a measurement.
{"formula": "KSrVO4", "space_group": "Pnma", "property": "orbital make-up of the electronic states", "method": {"name": "r²SCAN, with Löwdin's projections of the states", "program": "our DFT code", "known_error": "In our tests on 61 crystals, our DFT code and VASP agreed within 0.05 eV on a centre and 1 point on a share nine times in ten, but another choice of orbitals often changes a share by 10 to 60% of itself, and typically moves a centre by 0.1 eV, or by 0.3 for an early metal's d and 0.7 for a metal's p."}, "notes": ["Our DFT code projects the states on free atoms' orbitals, made orthogonal by Löwdin's method, and our own script averages over energy, so counts and shares are approximate.", "A shell's centre is the mean energy of the middle 80% of its filled states, over all its element's atoms, and its marks are the means around their 10% and 90% points. Its count includes its share of the bonds, so a formally empty shell has one too.", "What a shell has below the lowest energy that is counted, as in the 2s bands of N, O and F, is left out, so its count can be short.", "Energies are from the valence-band top, and states are counted down to −12 eV, or −17 for K 3p. A shell may have gaps between its marks, so its centre is a mean and needn't be a level. Weight in a distant band can pull a mark far out, and the centre too.", "The shares of the highest filled and the lowest empty state are means over any states that are degenerate with them. Those within 0.3 eV can differ, since a flatter band nearby can outweigh that state.", "The rest of the states lies in shells that aren't named, such as most elements' outer s, or in no orbital, as between the atoms. Most metals' empty p shells aren't projected on, so their neighbours' counts and shares take in part of that weight.", "The empty d shell of Sr is projected on for the shares, and not for the counts.", "The d shell of Sr is wide enough to take in part of the neighbours' states, so its weight in the filled states can be too high.", "The remaining notes are on the crystal's structure and ground state.", "In a chromate or an alkali metal's vanadate, the gap in r²SCAN can be too wide, as four were by 15 to 23% in our tests."], "structure": {"cell": {"a": 7.437, "b": 5.815, "c": 9.974}, "sites": [["K", "4c", 0.1531, 0.25, 0.0782], ["Sr", "4c", -0.0007, 0.25, 0.699], ["V", "4c", 0.2234, 0.25, 0.4168], ["O", "4c", 0.3173, 0.25, 0.5742], ["O", "4c", 0.4977, 0.25, 0.0636], ["O", "8d", 0.213, 0.5076, 0.831]], "relaxed_in": "r²SCAN", "starting_structure": "a measured one from the Crystallography Open Database"}, "values": {"filled_shells": {"K 3p": {"electrons_per_atom": 6.0, "centre_eV": -11.42, "lower_mark_eV": -11.5, "upper_mark_eV": -11.3}, "V 3d": {"electrons_per_atom": 3.0, "centre_eV": -2.71, "lower_mark_eV": -3.1, "upper_mark_eV": -2.3}, "O 2p": {"electrons_per_atom": 5.0, "centre_eV": -1.63, "lower_mark_eV": -2.9, "upper_mark_eV": -0.3}}, "shares_within_0.3_eV_of_the_valence_band_top_percent": {"O 2p": 98, "Sr 4d": 1, "the rest": 1}, "shares_within_0.3_eV_of_the_conduction_band_bottom_percent": {"V 3d": 68, "O 2p": 26, "Sr 4d": 3, "the rest": 4}, "shares_of_the_highest_filled_state_percent": {"O 2p": 99, "the rest": 1}, "shares_of_the_lowest_empty_state_percent": {"V 3d": 69, "O 2p": 23, "Sr 4d": 2, "the rest": 6}}, "ground_state": {"method": "r²SCAN", "program": "our DFT code", "energy_above_hull_meV_per_atom": 0, "magnetic_order": "none"}, "notes_on_the_results": {"notes": ["The highest energy at which K 3p holds most of the states is −11.33 eV, and the next band begins 7.95 eV above that."]}, "run_times": {"this_property": ["Our DFT code, r²SCAN single point with density of states, 2 runs (28 atoms, 60 k-points, 480-point k-mesh for the density of states): 56 to 64 s each on 16 vCPUs (AMD EPYC).", "Of these, the runs added for the analysis of the shells (methods run: r²SCAN) used 15 vCPU-minutes.", "Of these, the runs added for the analysis of the band edges (methods run: r²SCAN) used 17 vCPU-minutes.", "A calculation may also rest on runs that weren't added for it."]}}